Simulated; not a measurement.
{"formula": "BP", "crystal": "BP", "space_group": "F-43m", "property": "how much a point defect lowers the lattice thermal conductivity", "of": {"defect": "Mo on B's site", "site": "4a (0, 0, 0)", "charge": -1, "unpaired_electrons": 0, "guest's_distance_from_that_site_in_r²SCAN_Å": 0.0, "masses_amu": {"Mo": 96.0, "B": 10.8}, "1e20_per_cm3_as_percent_of_the_atoms": 0.12}, "series": ["Defects on B's site in BP, at a charge of −1, as scatterers of heat", "Mo on B's site in BP, at each charge, as a scatterer of heat", "Mo on B's site in different crystals, at a charge of −1, as a scatterer of heat"], "method": {"programs": "VASP 6.6.1 for the forces, phono3py 4.13 for three-phonon scattering and the Boltzmann equation, FourPhonon 1.3 for four-phonon scattering, and our own scripts for the sum over the three lowest branches, isotope scattering (by Tamura's formula), relaxations, force constants and T-matrix", "steps": ["The defect's spin and starting structure were taken from a separate search of ours in VASP, among several structures. By that search's energies in r²SCAN, set against HSE06's band edges, this is its stable charge for Fermi levels from 1.45 to 1.96 eV above the valence-band top, in a gap of 1.96 eV.", "It was relaxed in r²SCAN in supercells of 64 and 216 sites, and from r²SCAN's structure in HSE06 and in PBEsol in 64, each at that method's own lattice constants, in a uniform background charge. Since one k-point can distort a defect in the small supercell, r²SCAN relaxed it there with 4 symmetric ones, and the force that one alone then leaves was taken out of the other two methods' relaxations. Its distances and stretching constants are given for the large supercell in r²SCAN, and for the small one in the other two.", "In each of those, force constants were calculated for the guest and its first neighbours, and for any far-moved or spin-bearing atoms and their neighbours, by moves of ±0.02 Å, with symmetry used for equivalent atoms. In r²SCAN's small supercell that was done for the nearest 17 atoms, out to about the second neighbours, and every method takes the outer ones' part from there. HSE06 and PBEsol take the change from the small supercell to the large one from r²SCAN. Further out, to about 9 Å, the change in the force constants comes from the defect's strain and the pure crystal's third-order constants.", "Each phonon's rate of scattering is the T-matrix's, which holds to all orders for one defect in an endless crystal (after Mingo and others, 2010). It's averaged over the defect's orientations, multiplied by the concentration, and added to the phonon's other rates. A rate that is given for a frequency is a weighted mean over the phonons within about 12% of it, each scaled to it as the fourth power (or within about 20% and as the square, for the pure crystal's). So near a sharp resonance it can be far from the rate at that very frequency. Mass and bonds interfere, so their separate parts don't add up to the whole. A resonance here is a frequency at which one scattering channel's phase shift rises through an odd multiple of π/2, where that channel scatters as strongly as it can. It may be sharp or very broad, and is counted only if the shift goes on by at least 0.1π before it falls back. The shifts are found with the crystal's spectrum smoothed over about 0.2% of its highest frequency, so a resonance that needs a sharper feature of that spectrum, such as a flat band's edge, isn't counted. In 200 tests on coarser grids of frequencies and wavevectors, 96% gave the same result within 3%. In the others the lowest resonance moved by up to 60%, or was found on only one grid.", "The pure crystal was relaxed in each method, at 0 K and with no thermal expansion. HSE06's was relaxed in r²SCAN with the hybrid's change in the forces and stress added, as found in a supercell of 64 atoms.", "Its harmonic force constants come from moving each atom by ±0.02 Å, in r²SCAN in a supercell of 216 atoms. HSE06's and PBEsol's are those, plus the method's own difference from r²SCAN in 64 atoms. Each supercell has one k-point, away from Γ, and a cutoff of 420 eV. The dipoles' long-range part has VASP's Born charges in PBEsol, and the electronic permittivity in r²SCAN from our DFT code.", "Its third- and fourth-order constants were fitted to the forces in small, randomly shaken supercells, in r²SCAN and in PBEsol. HSE06 has no fit of its own. It takes r²SCAN's, with the third order multiplied by 1.04, the ratio of the two methods' cubic forces in one shaken supercell.", "The conductivity is the lattice's alone, with three-phonon, four-phonon and natural isotope scattering, and is a mean over directions unless one is named. Relaxation times were summed over a mesh of 29,791 wavevectors, except in the three lowest branches, which our own script summed over 6,000 distinct ones that crowd towards Γ. There the three- and four-phonon rates are interpolated, with the three-phonon ones near Γ calculated on meshes two and four times as fine. For longer waves than were calculated, both are taken to fall as the square of the frequency. What the full solution of the Boltzmann equation adds to the relaxation times' result was taken from a mesh of 9,261 wavevectors, and the tunnelling between branches was added."], "known_error": "This method missed our pass mark against measurements at 300 K. For 11 impurities that give few free carriers, r²SCAN's added thermal resistivity is typically off by a factor of 1.6, either way, where the mark was 1.5. The worst three are off by 2.5 to 3, and the conductivity itself typically by 22%. Of 21 pairs of their samples that differ clearly, 15 are in the right order. A twelfth impurity gave no result. It's much worse for dopants that give free carriers. For five in Si, 3C-SiC and GaN, the measured added resistivity is typically four times r²SCAN's, and can be far more, probably because the carriers' own scattering is left out. So these values aren't those of a crystal with that many free carriers. The change in the force constants is cut off beyond the nearest atoms, in every method alike. Against r²SCAN's own forces for a frozen sound wave, on ten dopants, that put the bonds' part of the scattering off by about 10% in the middle of the acoustic band, and by a typical factor of 1.5 (2.7 at worst) at the lowest frequencies tested, either way. Against published calculations of 12 defects, r²SCAN's added resistivity is within 40% for nine. For three shallow dopants it's about two to four times smaller than theirs, which we haven't explained."}, "results": {"r²SCAN": {"mean_conductivity_at_300_K_without_free_carriers_W_per_m_K": {"pure": 452, "1e17 per cm³": 444, "1e18 per cm³": 405, "1e19 per cm³": 290, "1e20 per cm³": 131, "1e21 per cm³": 42.3}, "defects_per_cm3_that_lower_it_by": {"a tenth": 9.7e+17, "half": 2.4e+19}, "with_1e20_defects_per_cm3": {"fall_at_300_K_percent": 71, "added_thermal_resistivity_at_300_K_m_K_per_kW": 5.4, "conductivity_at_300_K_with_part_of_the_scattering_W_per_m_K": {"the change of mass alone": 143, "the change of the bonds alone": 218}, "other_conductivities_W_per_m_K": {"at 200 K": {"pure": 903, "with_defects": 198}, "at 400 K": {"pure": 297, "with_defects": 102}, "at 600 K": {"pure": 177, "with_defects": 74.6}, "with boundaries that limit free paths to 20 nm, at 300 K": {"pure": 34.1, "with_defects": 25.4}, "with boundaries that limit free paths to 100 nm, at 300 K": {"pure": 105, "with_defects": 52.8}, "with boundaries that limit free paths to 1000 nm, at 300 K": {"pure": 272, "with_defects": 81.6}}, "below_which_half_of_the_heat_is_carried_by_relaxation_times_at_300_K": {"frequency_THz": {"pure": 5.7}, "free_path_nm": {"pure": 540}}, "mean_scattering_rates_of_phonons_at_300_K_per_ns": {"1.5 THz": {"by_the_defects": 0.42, "by_their_mass_alone": 0.3, "by_their_bonds_alone": 0.076, "in_the_pure_crystal": 2.3}, "2 THz": {"by_the_defects": 1.6, "by_their_mass_alone": 1.1, "by_their_bonds_alone": 0.24, "in_the_pure_crystal": 4.8}, "3 THz": {"by_the_defects": 22, "by_their_mass_alone": 9.5, "by_their_bonds_alone": 1.3, "in_the_pure_crystal": 7.2}, "4 THz": {"by_the_defects": 600, "by_their_mass_alone": 84, "by_their_bonds_alone": 4.4, "in_the_pure_crystal": 6.8}, "6 THz": {"by_the_defects": 86, "by_their_mass_alone": 180, "by_their_bonds_alone": 94, "in_the_pure_crystal": 15}, "8 THz": {"by_the_defects": 150, "by_their_mass_alone": 80, "by_their_bonds_alone": 170, "in_the_pure_crystal": 36}}}, "lowest_resonance": {"frequency_THz": 4.1}, "the_guest's_neighbours": [{"to": "4 P", "distance_Å": 2.22, "stretching_constant_eV_per_Å2": 18.3}], "B's_neighbours_in_the_pure_crystal": [{"to": "4 P", "distance_Å": 1.96, "stretching_constant_eV_per_Å2": 9.3}], "principal_stiffnesses_against_moving_that_atom_alone_eV_per_Å2": {"Mo": [29.7, 29.7, 29.7], "B in the pure crystal": [19.9, 19.9, 19.9]}}, "HSE06": {"mean_conductivity_at_300_K_without_free_carriers_W_per_m_K": {"pure": 513, "1e17 per cm³": 505, "1e18 per cm³": 462, "1e19 per cm³": 325, "1e20 per cm³": 140, "1e21 per cm³": 45.3}, "defects_per_cm3_that_lower_it_by": {"a tenth": 1e+18, "half": 2.2e+19}, "with_1e20_defects_per_cm3": {"fall_at_300_K_percent": 73, "added_thermal_resistivity_at_300_K_m_K_per_kW": 5.2, "conductivity_at_300_K_with_part_of_the_scattering_W_per_m_K": {"the change of mass alone": 155, "the change of the bonds alone": 227}, "other_conductivities_W_per_m_K": {"at 200 K": {"pure": 1010, "with_defects": 211}, "at 400 K": {"pure": 339, "with_defects": 110}, "at 600 K": {"pure": 202, "with_defects": 81.4}, "with boundaries that limit free paths to 20 nm, at 300 K": {"pure": 35.3, "with_defects": 26.2}, "with boundaries that limit free paths to 100 nm, at 300 K": {"pure": 112, "with_defects": 55.0}, "with boundaries that limit free paths to 1000 nm, at 300 K": {"pure": 305, "with_defects": 85.7}}, "below_which_half_of_the_heat_is_carried_by_relaxation_times_at_300_K": {"frequency_THz": {"pure": 5.9}, "free_path_nm": {"pure": 550}}, "mean_scattering_rates_of_phonons_at_300_K_per_ns": {"1.5 THz": {"by_the_defects": 0.42, "by_their_mass_alone": 0.29, "by_their_bonds_alone": 0.086, "in_the_pure_crystal": 2.2}, "2 THz": {"by_the_defects": 1.7, "by_their_mass_alone": 1.1, "by_their_bonds_alone": 0.27, "in_the_pure_crystal": 4.2}, "3 THz": {"by_the_defects": 24, "by_their_mass_alone": 9.2, "by_their_bonds_alone": 1.4, "in_the_pure_crystal": 6.2}, "4 THz": {"by_the_defects": 640, "by_their_mass_alone": 79, "by_their_bonds_alone": 5.0, "in_the_pure_crystal": 6.6}, "6 THz": {"by_the_defects": 88, "by_their_mass_alone": 180, "by_their_bonds_alone": 130, "in_the_pure_crystal": 12}, "8 THz": {"by_the_defects": 160, "by_their_mass_alone": 80, "by_their_bonds_alone": 170, "in_the_pure_crystal": 32}}}, "lowest_resonance": {"frequency_THz": 4.0}, "the_guest's_neighbours": [{"to": "4 P", "distance_Å": 2.2, "stretching_constant_eV_per_Å2": 19.0}], "B's_neighbours_in_the_pure_crystal": [{"to": "4 P", "distance_Å": 1.96, "stretching_constant_eV_per_Å2": 10.1}], "principal_stiffnesses_against_moving_that_atom_alone_eV_per_Å2": {"Mo": [29.6, 29.6, 29.6], "B in the pure crystal": [21.0, 21.0, 21.0]}}, "PBEsol": {"mean_conductivity_at_300_K_without_free_carriers_W_per_m_K": {"pure": 475, "1e17 per cm³": 468, "1e18 per cm³": 428, "1e19 per cm³": 302, "1e20 per cm³": 132, "1e21 per cm³": 43.0}, "defects_per_cm3_that_lower_it_by": {"a tenth": 1e+18, "half": 2.3e+19}, "with_1e20_defects_per_cm3": {"fall_at_300_K_percent": 72, "added_thermal_resistivity_at_300_K_m_K_per_kW": 5.5, "conductivity_at_300_K_with_part_of_the_scattering_W_per_m_K": {"the change of mass alone": 145, "the change of the bonds alone": 208}, "other_conductivities_W_per_m_K": {"at 200 K": {"pure": 938, "with_defects": 199}, "at 400 K": {"pure": 314, "with_defects": 103}, "at 600 K": {"pure": 187, "with_defects": 75.7}, "with boundaries that limit free paths to 20 nm, at 300 K": {"pure": 33.5, "with_defects": 25.0}, "with boundaries that limit free paths to 100 nm, at 300 K": {"pure": 104, "with_defects": 52.1}, "with boundaries that limit free paths to 1000 nm, at 300 K": {"pure": 280, "with_defects": 81.0}}, "below_which_half_of_the_heat_is_carried_by_relaxation_times_at_300_K": {"frequency_THz": {"pure": 5.5}, "free_path_nm": {"pure": 600}}, "mean_scattering_rates_of_phonons_at_300_K_per_ns": {"1.5 THz": {"by_the_defects": 0.51, "by_their_mass_alone": 0.34, "by_their_bonds_alone": 0.1, "in_the_pure_crystal": 2.5}, "2 THz": {"by_the_defects": 2.1, "by_their_mass_alone": 1.3, "by_their_bonds_alone": 0.33, "in_the_pure_crystal": 4.5}, "3 THz": {"by_the_defects": 48, "by_their_mass_alone": 12, "by_their_bonds_alone": 1.8, "in_the_pure_crystal": 5.9}, "4 THz": {"by_the_defects": 410, "by_their_mass_alone": 120, "by_their_bonds_alone": 6.5, "in_the_pure_crystal": 6.4}, "6 THz": {"by_the_defects": 110, "by_their_mass_alone": 130, "by_their_bonds_alone": 210, "in_the_pure_crystal": 13}, "8 THz": {"by_the_defects": 150, "by_their_mass_alone": 72, "by_their_bonds_alone": 160, "in_the_pure_crystal": 41}}}, "lowest_resonance": {"frequency_THz": 3.7}, "the_guest's_neighbours": [{"to": "4 P", "distance_Å": 2.21, "stretching_constant_eV_per_Å2": 18.5}], "B's_neighbours_in_the_pure_crystal": [{"to": "4 P", "distance_Å": 1.96, "stretching_constant_eV_per_Å2": 9.5}], "principal_stiffnesses_against_moving_that_atom_alone_eV_per_Å2": {"Mo": [27.9, 27.9, 27.9], "B in the pure crystal": [19.6, 19.6, 19.6]}}}, "agreement": "At 300 K, 1e20 of these defects per cm³ lower the mean conductivity by 71% in r²SCAN, 73% in HSE06 and 72% in PBEsol. So the methods agree closely on the added resistivity, whose largest value is 1.06 times the smallest. Beside that of the B that it replaces, the guest's mean stiffness is 49% higher in r²SCAN, 41% higher in HSE06 and 42% higher in PBEsol. In every method the change of mass alone scatters more than that of the bonds. The lowest resonance is at 4.1 THz in r²SCAN, 4.0 THz in HSE06 and 3.7 THz in PBEsol.", "structure": {"host": {"cell_in_Å": {"r²SCAN": {"a": 4.532}, "HSE06": {"a": 4.516}, "PBEsol": {"a": 4.521}}, "sites_in_r²SCAN": [["B", "4a", 0.0, 0.0, 0.0], ["P", "4c", 0.25, 0.25, 0.25]], "starting_structure": "a measured one from the Crystallography Open Database"}, "the_guest's_place_in_r²SCAN_as_fractions_of_the_cell": [0.0, 0.0, 0.0], "nearby_atoms_in_r²SCAN_in_Å_from_the_guest_with_x_along_a_and_y_in_the_plane_of_a_and_b": [["Mo", 0.0, 0.0, 0.0], ["P", 1.28, 1.28, 1.28], ["P", -1.28, -1.28, 1.28], ["P", -1.28, 1.28, -1.28], ["P", 1.28, -1.28, -1.28], ["B", 2.32, 2.32, 0.0], ["B", -2.32, -2.32, 0.0], ["B", -2.32, 0.0, -2.32], ["B", 0.0, 2.32, -2.32], ["B", 2.32, 0.0, 2.32], ["B", 0.0, -2.32, 2.32], ["B", 2.32, -2.32, 0.0], ["B", 0.0, -2.32, -2.32], ["B", 2.32, 0.0, -2.32], ["B", -2.32, 2.32, 0.0], ["B", -2.32, 0.0, 2.32], ["B", 0.0, 2.32, 2.32]]}, "notes": {"on all the methods": ["These values are for this defect alone, spread at random, with no clusters or precipitates. The higher concentrations may be far more than the crystal can dissolve.", "A charged defect comes with free carriers or with other defects that balance its charge, and their own scattering is left out, as is any heat that carriers conduct. For a shallow dopant, the free carriers can scatter more than the dopant does.", "Spin–orbit coupling is left out.", "In r²SCAN, the added resistivity at 1e20 per cm³ changes by 0.36% without the finest mesh of wavevectors, by relaxation times, and by 2.3% if the second neighbours' own force constants come from the strain alone.", "In the small supercell, one k-point leaves a force of up to 0.18 eV/Å in r²SCAN on the structure that was relaxed with several. So the defect feels its periodic images strongly there, and the other methods' differences from r²SCAN are less sure.", "The pure crystal's own force constants and scattering rates were calculated once beforehand, in 77 core-hours, which the runs below leave out.", "VASP prints its BRMIX warning once in a charged cell's first, rough run, since that starts from neutral atoms' density. That one is harmless."], "on r²SCAN": ["Left free, it lost some of the symmetry of r²SCAN's structure in the small supercell, but gained only 2 meV by that. The single k-point lacks that symmetry too and is the likely cause, so it was relaxed again with the symmetry held, and that is the structure used."]}, "run_times": ["r²SCAN relaxation in VASP (64 atoms): 165 s on 32 vCPUs (AMD EPYC).", "r²SCAN relaxation in VASP, 3 runs (64 to 216 atoms): 41 to 808 s each on 16 vCPUs (AMD EPYC, Intel Xeon).", "r²SCAN force constants in VASP, 3 runs (64 to 216 atoms): 338 to 1,466 s each on 16 vCPUs (AMD EPYC, Intel Xeon).", "the change in the force constants, and the supercell's stability, 4 runs: 1 to 3 s each on 4 vCPUs (AMD EPYC, Intel Xeon).", "the change in the force constants, matched between the supercells, 3 runs: 1 s each on 4 vCPUs (Intel Xeon).", "the T-matrix, and the Boltzmann equation in phono3py, 3 runs: 423 to 606 s each on 16 vCPUs (AMD EPYC, Intel Xeon).", "the scattering's phase shifts, for any resonances, 3 runs: 65 to 90 s each on 16 vCPUs (Intel Xeon).", "HSE06 relaxation in VASP (64 atoms): 143 s on 16 vCPUs (AMD EPYC).", "HSE06 force constants in VASP (64 atoms): 655 s on 16 vCPUs (Intel Xeon).", "PBEsol relaxation in VASP (64 atoms): 35 s on 16 vCPUs (AMD EPYC).", "PBEsol force constants in VASP (64 atoms): 133 s on 16 vCPUs (AMD EPYC)."]}